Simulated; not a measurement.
{"formula": "BaRhZnGa2", "space_group": "P4/mmm", "property": "Bader charges", "method": {"name": "r²SCAN, with Bader's analysis of the density", "program": "our DFT code", "known_error": "In our tests on over 100 crystals, our DFT code's and VASP's mean charges of an element differed by 0.01 e in the median, and by about 0.3 e at most, in perchlorates, where our DFT code's match a calculation with all the electrons."}, "notes": ["A Bader charge is not an oxidation state: in a salt it's usually smaller, and in an alloy it also counts how the atoms share the space.", "Our own script averages the atoms' charges, and gives any maximum of the density on a bond between two like atoms of a non-metal or metalloid to those atoms.", "Electrons between the atoms, as in an electride, count as an atom's unless the density has a maximum there."], "values": {"mean_charges_e": {"Ba": 1.11, "Rh": -1.13, "Zn": 0.02, "Ga": 0.0}, "mean_basin_volumes_Å3": {"Ba": 27.8, "Rh": 22.2, "Zn": 19.9, "Ga": 21.7}}, "structure": {"cell": {"a": 4.801, "c": 4.913}, "sites": [["Ba", "1a", 0, 0, 0], ["Rh", "1d", 0.5, 0.5, 0.5], ["Zn", "1c", 0.5, 0.5, 0], ["Ga", "2e", 0, 0.5, 0.5]], "relaxed_in": "r²SCAN", "starting_structure": "a calculated one from the Alexandria database"}, "ground_state": {"method": "r²SCAN", "program": "our DFT code", "energy_above_hull_meV_per_atom": 44, "magnetic_order": "none"}, "run_times": {"this_property": ["Our DFT code, r²SCAN single point with Bader charges (5 atoms, 700 k-points): 18 s on 4 vCPUs (AMD EPYC)."]}}